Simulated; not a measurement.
{"formula": "AlAsO4", "space_group": "I-4", "property": "Bader charges", "method": {"name": "r²SCAN, with Bader's analysis of the density", "program": "our DFT code", "known_error": "In our tests on over 100 crystals, our DFT code's and VASP's mean charges of an element differed by 0.01 e in the median, and by about 0.3 e at most, in perchlorates, where our DFT code's match a calculation with all the electrons."}, "notes": ["A Bader charge is not an oxidation state: in a salt it's usually smaller, and in an alloy it also counts how the atoms share the space.", "Our own script averages the atoms' charges, and gives any maximum of the density on a bond between two like atoms of a non-metal or metalloid to those atoms.", "The remaining notes are on the crystal's structure and ground state.", "A real form can lie above another if it is made at high pressure or temperature. DFT can also misrank two forms, as r²SCAN puts rutile above anatase, and hcp Co above bcc.", "The gap in r²SCAN is typically 20 to 30% too narrow, by our tests."], "caution": "The crystal's structure or ground state is in some doubt; see the notes after the results.", "structure": {"cell": {"a": 5.088, "c": 7.556}, "sites": [["Al", "2a", 0, 0, 0], ["As", "2c", 0, 0.5, 0.25], ["O", "8g", 0.1268, 0.2587, 0.126]], "relaxed_in": "r²SCAN", "starting_structure": "a calculated one from the Materials Project"}, "values": {"mean_charges_e": {"Al": 2.59, "As": 2.96, "O": -1.39}, "mean_basin_volumes_Å3": {"Al": 3.6, "As": 7.6, "O": 19.6}}, "ground_state": {"method": "r²SCAN", "program": "our DFT code", "energy_above_hull_meV_per_atom": 13, "magnetic_order": "none"}, "notes_on_the_results": {"notes": ["The basins leave out 8% of the cell, where the density is under 0.001 electrons per bohr³.", "The remaining notes are on the crystal's structure and ground state.", "The crystal lies 13 meV per atom above another structure of this formula, a measured one (COD 9008401) in space group P3_221."]}, "run_times": {"this_property": ["Our DFT code, r²SCAN single point with Bader charges (6 atoms, 432 k-points): 8 s on 4 vCPUs (AMD EPYC)."]}}